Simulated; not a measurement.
{"formula": "CaFe(SO4)2", "space_group": "C2/m", "property": "electric field gradients and quadrupole couplings", "method": {"name": "r²SCAN+U (U = 2.5 eV on Fe)", "program": "dft", "known_error": "In our tests on 74 crystals, none a known magnet or with a U, 83 quadrupole couplings lay typically 10% from the measured ones, but small ones can be far off, and in four salts with nearly degenerate d orbitals Fe's Mössbauer splittings were mostly 1.6 to 3 times too large."}, "notes": ["The gradients are for atoms at rest. Vzz is the tensor's principal value of largest size. A coupling is the size of eQVzz/h, for the isotope's tabulated quadrupole moment Q (Stone, IAEA, INDC(NDS)-0833, 2021). A site's number counts its element's sites in the structure's order.", "The gradients are those of the magnetic state, whose order, uneven filling of the orbitals or slight distortion can give a site a gradient or an asymmetry that the structure's symmetry forbids. Where it makes a site's atoms differ, the largest is given. An NQR line leaves out the hyperfine field of that order, which would split it.", "The remaining notes are on the crystal's structure and ground state.", "In our tests on oxides, the gap in r²SCAN with a U missed measured ones by 0.5 eV on average, and was about as often too wide as too narrow.", "r²SCAN+U can choose the wrong magnetic order, or give one to a crystal that really has none.", "With a U, an order of the d orbitals can distort a crystal far more than it really does."], "caution": "The crystal's structure or ground state is in some doubt; see the notes after the results.", "structure": {"cell": {"a": 8.845, "b": 5.166, "c": 6.678, "beta": 91.41}, "sites": [["Ca", "2a", 0, 0, 0], ["Fe", "2c", 0, 0, 0.5], ["S", "4i", 0.3358, 0, 0.217], ["O", "4i", 0.18, 0, 0.2916], ["O", "4i", 0.3303, 0, 0.9977], ["O", "8j", 0.082, 0.2657, 0.7123]], "relaxed_in": "r²SCAN+U (U = 2.5 eV on Fe)", "starting_structure": "a calculated one from the Alexandria database"}, "values": {"sites": {"Ca": {"Vzz_1e21_V_per_m2": -3.62, "asymmetry": 0.04, "isotope": "43Ca", "quadrupole_coupling_size_MHz": 3.57, "highest_NQR_line_MHz": 0.765}, "Fe": {"Vzz_1e21_V_per_m2": 20.7, "asymmetry": 0.45}, "S": {"Vzz_1e21_V_per_m2": -2.07, "asymmetry": 0.14, "isotope": "33S", "quadrupole_coupling_size_MHz": 3.48, "highest_NQR_line_MHz": 1.75}, "O1": {"Vzz_1e21_V_per_m2": 14.1, "asymmetry": 0.17, "Vzz_axis": "towards a neighbouring S", "isotope": "17O", "quadrupole_coupling_size_MHz": 8.75, "highest_NQR_line_MHz": 2.61}, "O2": {"Vzz_1e21_V_per_m2": 12.8, "asymmetry": 0.01, "Vzz_axis": "along c (towards a neighbouring S)", "isotope": "17O", "quadrupole_coupling_size_MHz": 7.95, "highest_NQR_line_MHz": 2.39}, "O3": {"Vzz_1e21_V_per_m2": 14.3, "asymmetry": 0.2, "Vzz_axis": "towards a neighbouring S", "isotope": "17O", "quadrupole_coupling_size_MHz": 8.85, "highest_NQR_line_MHz": 2.63}}}, "ground_state": {"method": "r²SCAN+U", "program": "dft", "energy_above_hull_meV_per_atom": 59, "magnetic_order": "antiferromagnetic"}, "notes_on_the_results": {"notes": ["By Löwdin's projections, O1's p orbital along the axis of Vzz holds 1.47 electrons, and the two across it 1.80 each on average; O2's p orbital along the axis of Vzz holds 1.45 electrons, and the two across it 1.77 each on average; O3's p orbital along the axis of Vzz holds 1.47 electrons, and the two across it 1.81 each on average. These counts move charge from anions to cations, so they compare only between sites with like neighbours, and to about 0.03 electron. In our tests such counts followed large changes of a gradient, but not always those of about 10%.", "The remaining notes are on the crystal's structure and ground state.", "The crystal's relaxation began in space group P-3m1 with 12 atoms in the primitive cell, and didn't keep that symmetry.", "The electrons with a U may settle in several states, and this is the lowest that a search found in this cell."]}, "run_times": {"this_property": ["r²SCAN+U single point with electric field gradients (24 atoms, 144 k-points, spin-polarised): 48 s on 16 vCPUs (AMD EPYC).", "r²SCAN+U single point (24 atoms, 144 k-points, spin-polarised): 55 s on 16 vCPUs (AMD EPYC).", "Together these used 27 vCPU-minutes."]}}